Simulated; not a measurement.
{"formula": "Ag2ZnSnS4", "space_group": "I-4", "property": "second-order optical susceptibility", "method": {"name": "r²SCAN perturbation theory to third order, for the electrons at low frequency with the ions held", "program": "The DFT code, with our own scripts for the figures over directions", "known_error": "In our tests on CdTe, ZnGeP₂, GaAs and ZnO, whose gaps in r²SCAN are under 1.5 eV, the largest entries were 1.2, 1.2, 1.35 and 3.2 times those measured with infrared light (ZnO's by Zu et al., arXiv:2304.14532), and a smaller entry was far rougher."}, "notes": ["The response has local fields but no excitons, and keeps r²SCAN's own gap, which is about 1.0 eV on its k-mesh, though a mesh can miss the band edges.", "d is half of χ⁽²⁾, in Voigt's notation with x, y and z along a, b and c. Symmetry, and Kleinman's at low frequency, gives the entries that aren't listed, and all change sign in the inverted crystal.", "A powder's d is Kurtz and Perry's root mean square over orientations, which ignores phase matching. The largest d is a size, without its sign.", "The values leave out spin–orbit coupling.", "The remaining notes are on the crystal's structure and ground state.", "r²SCAN puts Cu's and Ag's filled d levels too high, so such a compound's gap is typically 0.6 to 1.1 eV too narrow, and can close."], "values": {"powder_d_pm_per_V": 22.9, "largest_d_with_pump_and_harmonic_polarised_alike_pm_per_V": 31.3, "light_polarised_for_that_d": "at θ = 55° from z and φ = 33° from x", "d_pm_per_V": {"d14": 24.6, "d31": 11.3}, "refractive_indices_for_light_polarised": {"across c": 2.607, "along c": 2.587}, "miller_ratio_pm_per_V": 0.12}, "structure": {"cell": {"a": 5.818, "c": 10.861}, "sites": [["Ag", "2a", 0, 0, 0], ["Ag", "2c", 0, 0.5, 0.25], ["Zn", "2b", 0, 0, 0.5], ["Sn", "2d", 0, 0.5, 0.75], ["S", "8g", 0.2238, 0.2448, 0.6213]], "relaxed_in": "r²SCAN", "starting_structure": "a calculated one from the Alexandria database"}, "ground_state": {"method": "r²SCAN", "program": "dft", "energy_above_hull_meV_per_atom": 0, "magnetic_order": "none"}, "notes_on_the_results": {"notes": ["Miller's ratio is the powder's d over the cube of the mean linear susceptibility. The run bounds its own numerical error at 0.01 pm/V in an entry of d."]}, "run_times": {"this_property": ["r²SCAN DFPT Raman tensors and χ⁽²⁾ with their ground state (8 atoms, 4×4×4 k-mesh, 12×12×12 k-mesh for the density and further k-points of its own for the field's response): 12 min on 16 vCPUs (AMD EPYC)."]}}